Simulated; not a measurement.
{"material": "amorphous Al₀.₈Ti₀.₂O₁.₆ on 4H-SiC", "family": "amorphous insulators on GaN and silicon carbide", "design": {"channel": "4H-SiC", "host": "Al", "guest": "Ti", "share": 0.2, "nitrogen": 0}, "what": "one periodic stack of amorphous Al₀.₈Ti₀.₂O₁.₆ and 4H-SiC(0001), with two interfaces", "formula": "Al32Ti8C120H24O76Si120", "method": "Quenched from the melt with the learned potential PET-MAD, and partly relaxed in r²SCAN with the channel's inner planes held. The barriers use this stack's line-up, HSE06 edges for the channel, and dielectric-dependent PBE0 edges for the vibrating glass. The channel is two mirrored halves, whose backs are capped with hydrogen and face each other across a gap.", "check_against_measurements": {"summary": "Barriers for holes were compared with 18 photoemission values from three groups, mostly of simple oxides on GaN. A change of insulator within one group's values was 0.63 eV off, against 1.03 eV for predicting no change, but among the metal oxides alone it was hardly better than predicting no change. Barriers for electrons failed the same check (1.6 eV off, no better than no change), and oxynitrides, the interface's own dipole and the other properties are unchecked.", "properties": {"barrier for holes": {"bar": "missed, with an error in a change of 0.63 eV, where 0.5 was allowed and predicting no change gives 1.03", "least_change_taken_as_resolved": "0.65 eV"}}, "failed": {"barrier for electrons": "an error in a change of 1.63 eV, against a bar of 0.50 and 1.60 for predicting no change"}}, "known_limit": "Against 12 measured cases on GaN and SiC, ten of this method's conduction edges were within about 0.8 eV, as often high as low. MgO's was about 3 eV too low, and that of an oxide of Al and Ti 1.5 eV too high. So a change in the barrier for electrons between insulators was no better than predicting none.", "caveats": ["By our own rule, a cell is partly crystallised if its cations' strongest Bragg peak is over half a perfect crystal's. Glassy ones have 0.15 to 0.4 of it, and some lie between.", "The hybrid's gaps of these glasses can miss those of real films by about 2 eV either way. Silica's is 9.9 eV against a measured 8.9 (Afanas'ev and Stesmans, 2000), and MgO's barriers on GaN are 2.3 eV for holes and 0.1 for electrons, against a measured 1.2 and 2.8 (Supardan and colleagues, 2019)."], "why_null": "On GaN, this method put the conduction edge about 3 eV too low for MgO, and 1.5 eV too high for an oxide of Al and Ti, so it gives no barrier for electrons for insulators like those.", "against_photoemission": "This very pair wasn't compared. In the check's Al₂O₃ on 4H-SiC, the insulator's conduction edge over the channel's valence edge is 0.82 eV below one group's measured value, and the barrier for holes is 0.71 eV above one group's measured value. This design may miss by another amount.", "quench_ps": 13.8, "partly_crystallised": false, "strongest_bragg_peak_of_the_cations": 0.232, "barriers_ev": {"electrons": null, "holes": 3.062}, "r2scan_gap_at_one_k_point_ev": 1.425, "largest_force_left_ev_angstrom": 0.088, "structure_from_learned_potential": {"lattice_angstrom": [[9.228, 5.328, 0.0], [-9.228, 5.328, 0.0], [0.0, 0.0, 42.714]], "sites_fractional": [["Si", 0.9926, 0.5005, 0.6428], ["Si", 0.1653, 0.8339, 0.6428], ["Si", 0.9945, 0.996, 0.6428], ["Si", 0.1601, 0.3319, 0.6407], ["Si", 0.3306, 0.6655, 0.6431], ["Si", 0.3272, 0.1646, 0.643], ["Si", 0.4962, 0.4997, 0.6431], ["Si", 0.6622, 0.829, 0.6415], ["Si", 0.4981, 0.0001, 0.6406], ["Si", 0.664, 0.3325, 0.6418], ["Si", 0.8309, 0.6644, 0.6404], ["Si", 0.825, 0.1657, 0.6423], ["C", 0.1633, 0.6658, 0.6287], ["C", 0.3296, 0.9992, 0.6273], ["C", 0.1601, 0.1637, 0.6275], ["C", 0.3291, 0.4987, 0.6273], ["C", 0.4969, 0.8306, 0.627], ["C", 0.4951, 0.3319, 0.6284], ["C", 0.6641, 0.6645, 0.6268], ["C", 0.8301, 0.9993, 0.6283], ["C", 0.6631, 0.166, 0.6257], ["C", 0.8305, 0.4998, 0.626], ["C", 0.999, 0.8335, 0.6273], ["C", 0.9933, 0.3334, 0.6277], ["Si", 0.1661, 0.6664, 0.5834], ["Si", 0.3326, 0.9999, 0.583], ["Si", 0.1653, 0.1658, 0.583], ["Si", 0.3328, 0.5, 0.583], ["Si", 0.4994, 0.8325, 0.5829], ["Si", 0.499, 0.333, 0.5835], ["Si", 0.6659, 0.6659, 0.5828], ["Si", 0.833, 0.0001, 0.5832], ["Si", 0.6662, 0.1667, 0.5824], ["Si", 0.833, 0.4999, 0.5825], ["Si", 0.0003, 0.8337, 0.5828], ["Si", 0.9984, 0.3336, 0.583], ["C", 0.1667, 0.5, 0.568], ["C", 0.3333, 0.8333, 0.568], ["C", 0.1667, 1.0, 0.568], ["C", 0.3333, 0.3333, 0.568], ["C", 0.5, 0.6667, 0.568], ["C", 0.5, 0.1667, 0.568], ["C", 0.6667, 0.5, 0.568], ["C", 0.8333, 0.8333, 0.568], ["C", 0.6667, 1.0, 0.568], ["C", 0.8333, 0.3333, 0.568], ["C", 0.0, 0.6667, 0.568], ["C", 0.0, 0.1667, 0.568], ["Si", 0.1667, 0.5, 0.5237], ["Si", 0.3333, 0.8333, 0.5237], ["Si", 0.1667, 1.0, 0.5237], ["Si", 0.3333, 0.3333, 0.5237], ["Si", 0.5, 0.6667, 0.5237], ["Si", 0.5, 0.1667, 0.5237], ["Si", 0.6667, 0.5, 0.5237], ["Si", 0.8333, 0.8333, 0.5237], ["Si", 0.6667, 1.0, 0.5237], ["Si", 0.8333, 0.3333, 0.5237], ["Si", 0.0, 0.6667, 0.5237], ["Si", 0.0, 0.1667, 0.5237], ["C", 0.1667, 0.6667, 0.5089], ["C", 0.3333, 0.0, 0.5089], ["C", 0.1667, 0.1667, 0.5089], ["C", 0.3333, 0.5, 0.5089], ["C", 0.5, 0.8333, 0.5089], ["C", 0.5, 0.3333, 0.5089], ["C", 0.6667, 0.6667, 0.5089], ["C", 0.8333, 0.0, 0.5089], ["C", 0.6667, 0.1667, 0.5089], ["C", 0.8333, 0.5, 0.5089], ["C", 0.0, 0.8333, 0.5089], ["C", 0.0, 0.3333, 0.5089], ["Si", 0.1667, 0.6667, 0.4647], ["Si", 0.3333, 0.0, 0.4647], ["Si", 0.1667, 0.1667, 0.4647], ["Si", 0.3333, 0.5, 0.4647], ["Si", 0.5, 0.8333, 0.4647], ["Si", 0.5, 0.3333, 0.4647], ["Si", 0.6667, 0.6667, 0.4647], ["Si", 0.8333, 0.0, 0.4647], ["Si", 0.6667, 0.1667, 0.4647], ["Si", 0.8333, 0.5, 0.4647], ["Si", 0.0, 0.8333, 0.4647], ["Si", 0.0, 0.3333, 0.4647], ["C", 1.0, 0.5, 0.4501], ["C", 0.1667, 0.8333, 0.4501], ["C", 0.0, 0.0, 0.4501], ["C", 0.1667, 0.3333, 0.4501], ["C", 0.3333, 0.6667, 0.4501], ["C", 0.3333, 0.1667, 0.4501], ["C", 0.5, 0.5, 0.4501], ["C", 0.6667, 0.8333, 0.4501], ["C", 0.5, 1.0, 0.4501], ["C", 0.6667, 0.3333, 0.4501], ["C", 0.8333, 0.6667, 0.4501], ["C", 0.8333, 0.1667, 0.4501], ["Si", 1.0, 0.5, 0.4058], ["Si", 0.1667, 0.8333, 0.4058], ["Si", 0.0, 0.0, 0.4058], ["Si", 0.1667, 0.3333, 0.4058], ["Si", 0.3333, 0.6667, 0.4058], ["Si", 0.3333, 0.1667, 0.4058], ["Si", 0.5, 0.5, 0.4058], ["Si", 0.6667, 0.8333, 0.4058], ["Si", 0.5, 1.0, 0.4058], ["Si", 0.6667, 0.3333, 0.4058], ["Si", 0.8333, 0.6667, 0.4058], ["Si", 0.8333, 0.1667, 0.4058], ["C", 0.1667, 0.6667, 0.391], ["C", 0.3333, 0.0, 0.391], ["C", 0.1667, 0.1667, 0.391], ["C", 0.3333, 0.5, 0.391], ["C", 0.5, 0.8333, 0.391], ["C", 0.5, 0.3333, 0.391], ["C", 0.6667, 0.6667, 0.391], ["C", 0.8333, 0.0, 0.391], ["C", 0.6667, 0.1667, 0.391], ["C", 0.8333, 0.5, 0.391], ["C", 0.0, 0.8333, 0.391], ["C", 0.0, 0.3333, 0.391], ["H", 0.1667, 0.6667, 0.366], ["H", 0.3333, 0.0, 0.366], ["H", 0.1667, 0.1667, 0.366], ["H", 0.3333, 0.5, 0.366], ["H", 0.5, 0.8333, 0.366], ["H", 0.5, 0.3333, 0.366], ["H", 0.6667, 0.6667, 0.366], ["H", 0.8333, 0.0, 0.366], ["H", 0.6667, 0.1667, 0.366], ["H", 0.8333, 0.5, 0.366], ["H", 0.0, 0.8333, 0.366], ["H", 0.0, 0.3333, 0.366], ["Si", 0.998, 0.5002, 0.9997], ["Si", 0.1686, 0.8349, 0.0008], ["Si", 0.0067, 0.0055, 0.9999], ["Si", 0.1707, 0.3384, 0.0012], ["Si", 0.3308, 0.6703, 0.0008], ["Si", 0.3366, 0.1717, 0.9993], ["Si", 0.5017, 0.5052, 0.0002], ["Si", 0.6822, 0.8404, 0.9965], ["Si", 0.503, 0.009, 0.9978], ["Si", 0.6671, 0.3373, 0.9992], ["Si", 0.8405, 0.6675, 0.0023], ["Si", 0.835, 0.1686, 0.9998], ["C", 0.165, 0.6672, 0.0158], ["C", 0.3358, 0.0043, 0.0144], ["C", 0.1706, 0.1708, 0.0144], ["C", 0.336, 0.5056, 0.0153], ["C", 0.5073, 0.8389, 0.0108], ["C", 0.5014, 0.3374, 0.0145], ["C", 0.6718, 0.6711, 0.0137], ["C", 0.8389, 0.0043, 0.0144], ["C", 0.6696, 0.1714, 0.0141], ["C", 0.833, 0.4993, 0.0155], ["C", 0.0031, 0.8381, 0.0154], ["C", 0.0016, 0.3353, 0.0142], ["Si", 0.1661, 0.6664, 0.0593], ["Si", 0.3341, 0.001, 0.0586], ["Si", 0.1673, 0.167, 0.0589], ["Si", 0.3336, 0.5009, 0.0592], ["Si", 0.5021, 0.8349, 0.0575], ["Si", 0.5002, 0.3338, 0.0587], ["Si", 0.6673, 0.6679, 0.0586], ["Si", 0.8339, 0.0003, 0.0587], ["Si", 0.6669, 0.1675, 0.0585], ["Si", 0.833, 0.4993, 0.0593], ["Si", 0.0006, 0.8344, 0.0593], ["Si", 0.0, 0.3337, 0.0587], ["C", 0.1667, 0.5, 0.0736], ["C", 0.3333, 0.8333, 0.0736], ["C", 0.1667, 1.0, 0.0736], ["C", 0.3333, 0.3333, 0.0736], ["C", 0.5, 0.6667, 0.0736], ["C", 0.5, 0.1667, 0.0736], ["C", 0.6667, 0.5, 0.0736], ["C", 0.8333, 0.8333, 0.0736], ["C", 0.6667, 1.0, 0.0736], ["C", 0.8333, 0.3333, 0.0736], ["C", 0.0, 0.6667, 0.0736], ["C", 0.0, 0.1667, 0.0736], ["Si", 0.1667, 0.5, 0.1179], ["Si", 0.3333, 0.8333, 0.1179], ["Si", 0.1667, 1.0, 0.1179], ["Si", 0.3333, 0.3333, 0.1179], ["Si", 0.5, 0.6667, 0.1179], ["Si", 0.5, 0.1667, 0.1179], ["Si", 0.6667, 0.5, 0.1179], ["Si", 0.8333, 0.8333, 0.1179], ["Si", 0.6667, 1.0, 0.1179], ["Si", 0.8333, 0.3333, 0.1179], ["Si", 0.0, 0.6667, 0.1179], ["Si", 0.0, 0.1667, 0.1179], ["C", 0.1667, 0.6667, 0.1327], ["C", 0.3333, 0.0, 0.1327], ["C", 0.1667, 0.1667, 0.1327], ["C", 0.3333, 0.5, 0.1327], ["C", 0.5, 0.8333, 0.1327], ["C", 0.5, 0.3333, 0.1327], ["C", 0.6667, 0.6667, 0.1327], ["C", 0.8333, 0.0, 0.1327], ["C", 0.6667, 0.1667, 0.1327], ["C", 0.8333, 0.5, 0.1327], ["C", 0.0, 0.8333, 0.1327], ["C", 0.0, 0.3333, 0.1327], ["Si", 0.1667, 0.6667, 0.1769], ["Si", 0.3333, 0.0, 0.1769], ["Si", 0.1667, 0.1667, 0.1769], ["Si", 0.3333, 0.5, 0.1769], ["Si", 0.5, 0.8333, 0.1769], ["Si", 0.5, 0.3333, 0.1769], ["Si", 0.6667, 0.6667, 0.1769], ["Si", 0.8333, 0.0, 0.1769], ["Si", 0.6667, 0.1667, 0.1769], ["Si", 0.8333, 0.5, 0.1769], ["Si", 0.0, 0.8333, 0.1769], ["Si", 0.0, 0.3333, 0.1769], ["C", 1.0, 0.5, 0.1915], ["C", 0.1667, 0.8333, 0.1915], ["C", 0.0, 0.0, 0.1915], ["C", 0.1667, 0.3333, 0.1915], ["C", 0.3333, 0.6667, 0.1915], ["C", 0.3333, 0.1667, 0.1915], ["C", 0.5, 0.5, 0.1915], ["C", 0.6667, 0.8333, 0.1915], ["C", 0.5, 1.0, 0.1915], ["C", 0.6667, 0.3333, 0.1915], ["C", 0.8333, 0.6667, 0.1915], ["C", 0.8333, 0.1667, 0.1915], ["Si", 1.0, 0.5, 0.2358], ["Si", 0.1667, 0.8333, 0.2358], ["Si", 0.0, 0.0, 0.2358], ["Si", 0.1667, 0.3333, 0.2358], ["Si", 0.3333, 0.6667, 0.2358], ["Si", 0.3333, 0.1667, 0.2358], ["Si", 0.5, 0.5, 0.2358], ["Si", 0.6667, 0.8333, 0.2358], ["Si", 0.5, 1.0, 0.2358], ["Si", 0.6667, 0.3333, 0.2358], ["Si", 0.8333, 0.6667, 0.2358], ["Si", 0.8333, 0.1667, 0.2358], ["C", 0.1667, 0.6667, 0.2505], ["C", 0.3333, 0.0, 0.2505], ["C", 0.1667, 0.1667, 0.2505], ["C", 0.3333, 0.5, 0.2505], ["C", 0.5, 0.8333, 0.2505], ["C", 0.5, 0.3333, 0.2505], ["C", 0.6667, 0.6667, 0.2505], ["C", 0.8333, 0.0, 0.2505], ["C", 0.6667, 0.1667, 0.2505], ["C", 0.8333, 0.5, 0.2505], ["C", 0.0, 0.8333, 0.2505], ["C", 0.0, 0.3333, 0.2505], ["H", 0.1667, 0.6667, 0.2756], ["H", 0.3333, 0.0, 0.2756], ["H", 0.1667, 0.1667, 0.2756], ["H", 0.3333, 0.5, 0.2756], ["H", 0.5, 0.8333, 0.2756], ["H", 0.5, 0.3333, 0.2756], ["H", 0.6667, 0.6667, 0.2756], ["H", 0.8333, 0.0, 0.2756], ["H", 0.6667, 0.1667, 0.2756], ["H", 0.8333, 0.5, 0.2756], ["H", 0.0, 0.8333, 0.2756], ["H", 0.0, 0.3333, 0.2756], ["O", 0.6663, 0.1911, 0.7277], ["O", 0.0026, 0.381, 0.8728], ["Al", 0.5725, 0.6317, 0.8328], ["O", 0.7619, 0.3743, 0.845], ["Al", 0.5828, 0.5793, 0.9261], ["O", 0.8466, 0.9017, 0.7863], ["O", 0.4548, 0.3127, 0.8478], ["Al", 0.296, 0.245, 0.8212], ["O", 0.6832, 0.3387, 0.6788], ["O", 0.9009, 0.0979, 0.8464], ["Ti", 0.1012, 0.59, 0.8757], ["O", 0.4417, 0.8922, 0.7298], ["O", 0.7597, 0.1397, 0.8948], ["O", 0.5342, 0.3903, 0.7514], ["Al", 0.8417, 0.789, 0.8783], ["O", 0.1072, 0.1523, 0.7321], ["O", 0.6059, 0.9642, 0.7816], ["O", 0.333, 0.3798, 0.7943], ["O", 0.0017, 0.6485, 0.8463], ["Al", 0.9094, 0.321, 0.7742], ["Al", 0.6517, 0.3235, 0.7496], ["O", 0.5208, 0.4176, 0.9034], ["O", 0.2646, 0.6882, 0.855], ["O", 0.2373, 0.6115, 0.9091], ["Al", 0.3492, 0.3476, 0.88], ["O", 0.032, 0.647, 0.912], ["Al", 0.8791, 0.5172, 0.8177], ["O", 0.9763, 0.4915, 0.9619], ["O", 0.4211, 0.1068, 0.7903], ["Al", 0.6201, 0.0247, 0.7088], ["O", 0.7637, 0.6742, 0.9144], ["Ti", 0.6333, 0.4212, 0.87], ["O", 0.598, 0.6244, 0.7921], ["O", 0.1938, 0.2608, 0.8525], ["Al", 0.0378, 0.2309, 0.8721], ["O", 0.0059, 0.4931, 0.7932], ["Al", 0.5777, 0.1032, 0.8003], ["O", 0.2279, 0.9827, 0.7358], ["O", 0.1143, 0.6962, 0.7358], ["Al", 0.3964, 0.6766, 0.8815], ["O", 0.6666, 0.8245, 0.68], ["O", 0.7073, 0.6101, 0.8556], ["O", 0.7332, 0.8538, 0.9581], ["Al", 0.5018, 0.1836, 0.9408], ["O", 0.0166, 0.0058, 0.9606], ["Al", 0.9658, 0.0206, 0.8162], ["O", 0.1618, 0.8339, 0.682], ["O", 0.5817, 0.0636, 0.841], ["Al", 0.7838, 0.0103, 0.7686], ["O", 0.343, 0.1843, 0.9602], ["Ti", 0.6931, 0.9721, 0.8603], ["Ti", 0.4304, 0.993, 0.8759], ["Al", 0.4299, 0.6036, 0.7044], ["O", 0.1502, 0.8264, 0.7945], ["O", 0.86, 0.668, 0.9637], ["O", 0.8459, 0.7568, 0.7339], ["Al", 0.8191, 0.3267, 0.7017], ["O", 0.3024, 0.1509, 0.6805], ["O", 0.4766, 0.6507, 0.9163], ["Al", 0.8114, 0.8671, 0.7062], ["O", 0.6447, 0.8198, 0.8373], ["O", 0.4998, 0.999, 0.6781], ["Al", 0.093, 0.8334, 0.8332], ["O", 0.5164, 0.1565, 0.8991], ["O", 0.8442, 0.6719, 0.6789], ["O", 0.289, 0.8957, 0.9094], ["O", 0.4943, 0.5159, 0.6807], ["O", 0.5259, 0.6883, 0.7401], ["Al", 0.2056, 0.7345, 0.9345], ["O", 0.8142, 0.4698, 0.7315], ["Al", 0.2689, 0.8521, 0.7156], ["O", 0.9562, 0.8781, 0.8429], ["Ti", 0.8172, 0.0558, 0.9255], ["O", 0.0053, 0.1578, 0.9118], ["O", 0.8296, 0.1534, 0.9614], ["O", 0.2555, 0.3788, 0.91], ["O", 0.3354, 0.6667, 0.6816], ["O", 0.1439, 0.326, 0.6788], ["Al", 0.144, 0.6667, 0.7766], ["O", 0.1548, 0.0794, 0.8032], ["Al", 0.7815, 0.7184, 0.7744], ["O", 0.4922, 0.5143, 0.9622], ["Al", 0.8731, 0.5352, 0.9357], ["O", 0.9861, 0.9775, 0.6833], ["O", 0.6569, 0.3406, 0.9603], ["Al", 0.1809, 0.211, 0.9341], ["O", 0.8435, 0.6179, 0.7924], ["Ti", 0.9332, 0.6358, 0.712], ["O", 0.5075, 0.8755, 0.8841], ["O", 0.7696, 0.9036, 0.8931], ["Al", 0.8131, 0.3111, 0.8791], ["Al", 0.3065, 0.5242, 0.9368], ["O", 0.504, 0.0372, 0.9603], ["O", 0.9153, 0.1681, 0.7867], ["Al", 0.2427, 0.0056, 0.7774], ["Al", 0.8881, 0.8257, 0.9411], ["O", 0.7734, 0.4201, 0.9028], ["O", 0.4245, 0.5484, 0.8585], ["O", 0.9714, 0.4981, 0.682], ["O", 0.3008, 0.6576, 0.9628], ["Ti", 0.1192, 0.3161, 0.7201], ["O", 0.7234, 0.2801, 0.7846], ["O", 0.7539, 0.9775, 0.7284], ["O", 0.3143, 0.6911, 0.7803], ["O", 0.9619, 0.3362, 0.734], ["Al", 0.1802, 0.9702, 0.8961], ["Al", 0.4705, 0.8011, 0.7608], ["O", 0.2542, 0.1526, 0.9033], ["O", 0.1857, 0.345, 0.9629], ["O", 0.3018, 0.4595, 0.7315], ["O", 0.8099, 0.1684, 0.6809], ["Ti", 0.4477, 0.4865, 0.7638], ["Al", 0.1624, 0.059, 0.7066], ["O", 0.2418, 0.9597, 0.8568], ["O", 0.1632, 0.8235, 0.9635], ["O", 0.9975, 0.879, 0.9053]]}, "structure_after_r2scan": {"lattice_angstrom": [[9.228, 5.328, 0.0], [-9.228, 5.328, 0.0], [0.0, 0.0, 42.714]], "sites_fractional": [["Si", 0.9936, 0.4991, 0.6423], ["Si", 0.1662, 0.8322, 0.6425], ["Si", 0.9957, 0.9946, 0.6424], ["Si", 0.1612, 0.3305, 0.6405], ["Si", 0.3317, 0.6643, 0.6428], ["Si", 0.3283, 0.1631, 0.6428], ["Si", 0.4972, 0.4982, 0.6426], ["Si", 0.6632, 0.8278, 0.6412], ["Si", 0.499, 0.9988, 0.6407], ["Si", 0.665, 0.331, 0.6417], ["Si", 0.8318, 0.6634, 0.6402], ["Si", 0.8256, 0.1637, 0.6419], ["C", 0.1642, 0.6645, 0.6286], ["C", 0.3308, 0.998, 0.6273], ["C", 0.1613, 0.1628, 0.6275], ["C", 0.3298, 0.4974, 0.6272], ["C", 0.4977, 0.8297, 0.627], ["C", 0.4962, 0.3306, 0.6284], ["C", 0.665, 0.6634, 0.6267], ["C", 0.8311, 0.9979, 0.6282], ["C", 0.6636, 0.1646, 0.6257], ["C", 0.831, 0.4987, 0.626], ["C", 0.9999, 0.8323, 0.6272], ["C", 0.9943, 0.3319, 0.6277], ["Si", 0.1662, 0.6662, 0.5833], ["Si", 0.3328, 0.9997, 0.583], ["Si", 0.1655, 0.1655, 0.583], ["Si", 0.3329, 0.4997, 0.583], ["Si", 0.4996, 0.8323, 0.5828], ["Si", 0.4992, 0.3326, 0.5835], ["Si", 0.6661, 0.6656, 0.5827], ["Si", 0.8331, 0.9999, 0.5831], ["Si", 0.6662, 0.1664, 0.5824], ["Si", 0.833, 0.4997, 0.5824], ["Si", 0.0005, 0.8335, 0.5828], ["Si", 0.9984, 0.3333, 0.583], ["C", 0.1667, 0.5, 0.568], ["C", 0.3333, 0.8333, 0.568], ["C", 0.1667, 1.0, 0.568], ["C", 0.3333, 0.3333, 0.568], ["C", 0.5, 0.6667, 0.568], ["C", 0.5, 0.1667, 0.568], ["C", 0.6667, 0.5, 0.568], ["C", 0.8333, 0.8333, 0.568], ["C", 0.6667, 1.0, 0.568], ["C", 0.8333, 0.3333, 0.568], ["C", 0.0, 0.6667, 0.568], ["C", 0.0, 0.1667, 0.568], ["Si", 0.1667, 0.5, 0.5237], ["Si", 0.3333, 0.8333, 0.5237], ["Si", 0.1667, 1.0, 0.5237], ["Si", 0.3333, 0.3333, 0.5237], ["Si", 0.5, 0.6667, 0.5237], ["Si", 0.5, 0.1667, 0.5237], ["Si", 0.6667, 0.5, 0.5237], ["Si", 0.8333, 0.8333, 0.5237], ["Si", 0.6667, 1.0, 0.5237], ["Si", 0.8333, 0.3333, 0.5237], ["Si", 0.0, 0.6667, 0.5237], ["Si", 0.0, 0.1667, 0.5237], ["C", 0.1667, 0.6667, 0.5089], ["C", 0.3333, 0.0, 0.5089], ["C", 0.1667, 0.1667, 0.5089], ["C", 0.3333, 0.5, 0.5089], ["C", 0.5, 0.8333, 0.5089], ["C", 0.5, 0.3333, 0.5089], ["C", 0.6667, 0.6667, 0.5089], ["C", 0.8333, 0.0, 0.5089], ["C", 0.6667, 0.1667, 0.5089], ["C", 0.8333, 0.5, 0.5089], ["C", 0.0, 0.8333, 0.5089], ["C", 0.0, 0.3333, 0.5089], ["Si", 0.1667, 0.6667, 0.4647], ["Si", 0.3333, 0.0, 0.4647], ["Si", 0.1667, 0.1667, 0.4647], ["Si", 0.3333, 0.5, 0.4647], ["Si", 0.5, 0.8333, 0.4647], ["Si", 0.5, 0.3333, 0.4647], ["Si", 0.6667, 0.6667, 0.4647], ["Si", 0.8333, 0.0, 0.4647], ["Si", 0.6667, 0.1667, 0.4647], ["Si", 0.8333, 0.5, 0.4647], ["Si", 0.0, 0.8333, 0.4647], ["Si", 0.0, 0.3333, 0.4647], ["C", 1.0, 0.5, 0.4501], ["C", 0.1667, 0.8333, 0.4501], ["C", 0.0, 0.0, 0.4501], ["C", 0.1667, 0.3333, 0.4501], ["C", 0.3333, 0.6667, 0.4501], ["C", 0.3333, 0.1667, 0.4501], ["C", 0.5, 0.5, 0.4501], ["C", 0.6667, 0.8333, 0.4501], ["C", 0.5, 1.0, 0.4501], ["C", 0.6667, 0.3333, 0.4501], ["C", 0.8333, 0.6667, 0.4501], ["C", 0.8333, 0.1667, 0.4501], ["Si", 1.0, 0.5, 0.4058], ["Si", 0.1667, 0.8333, 0.4058], ["Si", 0.0, 0.0, 0.4058], ["Si", 0.1667, 0.3333, 0.4058], ["Si", 0.3333, 0.6667, 0.4058], ["Si", 0.3333, 0.1667, 0.4058], ["Si", 0.5, 0.5, 0.4058], ["Si", 0.6667, 0.8333, 0.4058], ["Si", 0.5, 1.0, 0.4058], ["Si", 0.6667, 0.3333, 0.4058], ["Si", 0.8333, 0.6667, 0.4058], ["Si", 0.8333, 0.1667, 0.4058], ["C", 0.1667, 0.6667, 0.391], ["C", 0.3333, 0.0, 0.391], ["C", 0.1667, 0.1667, 0.391], ["C", 0.3333, 0.5, 0.391], ["C", 0.5, 0.8333, 0.391], ["C", 0.5, 0.3333, 0.391], ["C", 0.6667, 0.6667, 0.391], ["C", 0.8333, 0.0, 0.391], ["C", 0.6667, 0.1667, 0.391], ["C", 0.8333, 0.5, 0.391], ["C", 0.0, 0.8333, 0.391], ["C", 0.0, 0.3333, 0.391], ["H", 0.1667, 0.6667, 0.366], ["H", 0.3333, 0.0, 0.366], ["H", 0.1667, 0.1667, 0.366], ["H", 0.3333, 0.5, 0.366], ["H", 0.5, 0.8333, 0.366], ["H", 0.5, 0.3333, 0.366], ["H", 0.6667, 0.6667, 0.366], ["H", 0.8333, 0.0, 0.366], ["H", 0.6667, 0.1667, 0.366], ["H", 0.8333, 0.5, 0.366], ["H", 0.0, 0.8333, 0.366], ["H", 0.0, 0.3333, 0.366], ["Si", 0.9982, 0.4982, 0.9999], ["Si", 0.1686, 0.8327, 0.0004], ["Si", 0.0063, 0.0035, 0.9997], ["Si", 0.1703, 0.3362, 0.0011], ["Si", 0.3309, 0.6682, 0.0007], ["Si", 0.3363, 0.1697, 0.9993], ["Si", 0.5011, 0.503, 0.0001], ["Si", 0.6817, 0.8383, 0.9965], ["Si", 0.5028, 0.007, 0.9979], ["Si", 0.6677, 0.3361, 0.9993], ["Si", 0.8399, 0.6654, 0.0021], ["Si", 0.835, 0.1668, 0.9999], ["C", 0.1655, 0.6657, 0.0157], ["C", 0.3352, 0.0021, 0.0142], ["C", 0.1703, 0.1689, 0.0143], ["C", 0.3357, 0.5036, 0.0152], ["C", 0.5069, 0.8371, 0.0106], ["C", 0.5016, 0.3359, 0.0143], ["C", 0.6714, 0.6688, 0.0135], ["C", 0.8387, 0.0026, 0.0143], ["C", 0.6698, 0.1699, 0.014], ["C", 0.8334, 0.4981, 0.0155], ["C", 0.003, 0.8362, 0.015], ["C", 0.0018, 0.3335, 0.0142], ["Si", 0.166, 0.6661, 0.0592], ["Si", 0.3338, 0.0005, 0.0585], ["Si", 0.1672, 0.1665, 0.0589], ["Si", 0.3335, 0.5005, 0.0591], ["Si", 0.502, 0.8345, 0.0575], ["Si", 0.5002, 0.3335, 0.0587], ["Si", 0.6673, 0.6674, 0.0585], ["Si", 0.8339, 1.0, 0.0586], ["Si", 0.6671, 0.1674, 0.0585], ["Si", 0.8329, 0.499, 0.0593], ["Si", 0.0006, 0.8342, 0.0591], ["Si", 0.0001, 0.3333, 0.0588], ["C", 0.1667, 0.5, 0.0736], ["C", 0.3333, 0.8333, 0.0736], ["C", 0.1667, 1.0, 0.0736], ["C", 0.3333, 0.3333, 0.0736], ["C", 0.5, 0.6667, 0.0736], ["C", 0.5, 0.1667, 0.0736], ["C", 0.6667, 0.5, 0.0736], ["C", 0.8333, 0.8333, 0.0736], ["C", 0.6667, 1.0, 0.0736], ["C", 0.8333, 0.3333, 0.0736], ["C", 0.0, 0.6667, 0.0736], ["C", 0.0, 0.1667, 0.0736], ["Si", 0.1667, 0.5, 0.1179], ["Si", 0.3333, 0.8333, 0.1179], ["Si", 0.1667, 1.0, 0.1179], ["Si", 0.3333, 0.3333, 0.1179], ["Si", 0.5, 0.6667, 0.1179], ["Si", 0.5, 0.1667, 0.1179], ["Si", 0.6667, 0.5, 0.1179], ["Si", 0.8333, 0.8333, 0.1179], ["Si", 0.6667, 1.0, 0.1179], ["Si", 0.8333, 0.3333, 0.1179], ["Si", 0.0, 0.6667, 0.1179], ["Si", 0.0, 0.1667, 0.1179], ["C", 0.1667, 0.6667, 0.1327], ["C", 0.3333, 0.0, 0.1327], ["C", 0.1667, 0.1667, 0.1327], ["C", 0.3333, 0.5, 0.1327], ["C", 0.5, 0.8333, 0.1327], ["C", 0.5, 0.3333, 0.1327], ["C", 0.6667, 0.6667, 0.1327], ["C", 0.8333, 0.0, 0.1327], ["C", 0.6667, 0.1667, 0.1327], ["C", 0.8333, 0.5, 0.1327], ["C", 0.0, 0.8333, 0.1327], ["C", 0.0, 0.3333, 0.1327], ["Si", 0.1667, 0.6667, 0.1769], ["Si", 0.3333, 0.0, 0.1769], ["Si", 0.1667, 0.1667, 0.1769], ["Si", 0.3333, 0.5, 0.1769], ["Si", 0.5, 0.8333, 0.1769], ["Si", 0.5, 0.3333, 0.1769], ["Si", 0.6667, 0.6667, 0.1769], ["Si", 0.8333, 0.0, 0.1769], ["Si", 0.6667, 0.1667, 0.1769], ["Si", 0.8333, 0.5, 0.1769], ["Si", 0.0, 0.8333, 0.1769], ["Si", 0.0, 0.3333, 0.1769], ["C", 1.0, 0.5, 0.1915], ["C", 0.1667, 0.8333, 0.1915], ["C", 0.0, 0.0, 0.1915], ["C", 0.1667, 0.3333, 0.1915], ["C", 0.3333, 0.6667, 0.1915], ["C", 0.3333, 0.1667, 0.1915], ["C", 0.5, 0.5, 0.1915], ["C", 0.6667, 0.8333, 0.1915], ["C", 0.5, 1.0, 0.1915], ["C", 0.6667, 0.3333, 0.1915], ["C", 0.8333, 0.6667, 0.1915], ["C", 0.8333, 0.1667, 0.1915], ["Si", 1.0, 0.5, 0.2358], ["Si", 0.1667, 0.8333, 0.2358], ["Si", 0.0, 0.0, 0.2358], ["Si", 0.1667, 0.3333, 0.2358], ["Si", 0.3333, 0.6667, 0.2358], ["Si", 0.3333, 0.1667, 0.2358], ["Si", 0.5, 0.5, 0.2358], ["Si", 0.6667, 0.8333, 0.2358], ["Si", 0.5, 1.0, 0.2358], ["Si", 0.6667, 0.3333, 0.2358], ["Si", 0.8333, 0.6667, 0.2358], ["Si", 0.8333, 0.1667, 0.2358], ["C", 0.1667, 0.6667, 0.2505], ["C", 0.3333, 0.0, 0.2505], ["C", 0.1667, 0.1667, 0.2505], ["C", 0.3333, 0.5, 0.2505], ["C", 0.5, 0.8333, 0.2505], ["C", 0.5, 0.3333, 0.2505], ["C", 0.6667, 0.6667, 0.2505], ["C", 0.8333, 0.0, 0.2505], ["C", 0.6667, 0.1667, 0.2505], ["C", 0.8333, 0.5, 0.2505], ["C", 0.0, 0.8333, 0.2505], ["C", 0.0, 0.3333, 0.2505], ["H", 0.1667, 0.6667, 0.2756], ["H", 0.3333, 0.0, 0.2756], ["H", 0.1667, 0.1667, 0.2756], ["H", 0.3333, 0.5, 0.2756], ["H", 0.5, 0.8333, 0.2756], ["H", 0.5, 0.3333, 0.2756], ["H", 0.6667, 0.6667, 0.2756], ["H", 0.8333, 0.0, 0.2756], ["H", 0.6667, 0.1667, 0.2756], ["H", 0.8333, 0.5, 0.2756], ["H", 0.0, 0.8333, 0.2756], ["H", 0.0, 0.3333, 0.2756], ["O", 0.6712, 0.1876, 0.7277], ["O", 0.999, 0.3712, 0.872], ["Al", 0.5739, 0.6277, 0.8322], ["O", 0.761, 0.3685, 0.8447], ["Al", 0.5829, 0.5732, 0.9258], ["O", 0.8519, 0.8963, 0.7862], ["O", 0.456, 0.3078, 0.8475], ["Al", 0.2969, 0.2432, 0.8208], ["O", 0.6857, 0.3358, 0.6787], ["O", 0.9035, 0.0905, 0.8459], ["Ti", 0.0976, 0.5799, 0.876], ["O", 0.4461, 0.8888, 0.7299], ["O", 0.7597, 0.1321, 0.895], ["O", 0.5382, 0.3865, 0.7515], ["Al", 0.8439, 0.7844, 0.8781], ["O", 0.1137, 0.1498, 0.732], ["O", 0.6125, 0.9591, 0.7815], ["O", 0.3349, 0.3771, 0.7938], ["O", 0.0015, 0.6391, 0.8457], ["Al", 0.9143, 0.3158, 0.7737], ["Al", 0.656, 0.3196, 0.7495], ["O", 0.5228, 0.4111, 0.9032], ["O", 0.2603, 0.6731, 0.855], ["O", 0.235, 0.6013, 0.9091], ["Al", 0.3499, 0.3376, 0.8803], ["O", 0.0304, 0.639, 0.9122], ["Al", 0.8802, 0.5083, 0.8168], ["O", 0.9777, 0.4883, 0.9621], ["O", 0.4266, 0.0971, 0.7893], ["Al", 0.6257, 0.0222, 0.7082], ["O", 0.7629, 0.6694, 0.9139], ["Ti", 0.6359, 0.4183, 0.8693], ["O", 0.6011, 0.6219, 0.7916], ["O", 0.1956, 0.2564, 0.8525], ["Al", 0.0375, 0.2242, 0.8716], ["O", 0.0099, 0.4881, 0.7925], ["Al", 0.5834, 0.097, 0.8001], ["O", 0.2309, 0.9776, 0.7355], ["O", 0.1188, 0.6917, 0.7353], ["Al", 0.3942, 0.6667, 0.8813], ["O", 0.6679, 0.8221, 0.6798], ["O", 0.7088, 0.6055, 0.855], ["O", 0.7344, 0.8507, 0.9581], ["Al", 0.5031, 0.1815, 0.941], ["O", 0.0169, 0.0037, 0.9601], ["Al", 0.97, 0.0141, 0.8161], ["O", 0.1622, 0.8301, 0.6819], ["O", 0.588, 0.0603, 0.8411], ["Al", 0.7902, 0.0053, 0.7681], ["O", 0.3433, 0.1818, 0.96], ["Ti", 0.6957, 0.9661, 0.8602], ["Ti", 0.4323, 0.9863, 0.8761], ["Al", 0.434, 0.6026, 0.7037], ["O", 0.1537, 0.8202, 0.7944], ["O", 0.859, 0.6636, 0.9634], ["O", 0.849, 0.752, 0.7338], ["Al", 0.821, 0.3229, 0.7014], ["O", 0.3035, 0.1478, 0.6804], ["O", 0.4772, 0.6448, 0.9158], ["Al", 0.8132, 0.8597, 0.7055], ["O", 0.6506, 0.8155, 0.837], ["O", 0.501, 0.996, 0.6783], ["Al", 0.0948, 0.8244, 0.833], ["O", 0.5163, 0.1495, 0.8996], ["O", 0.8453, 0.6714, 0.6789], ["O", 0.2904, 0.8857, 0.9092], ["O", 0.4954, 0.5127, 0.6803], ["O", 0.5305, 0.6852, 0.7395], ["Al", 0.2039, 0.7248, 0.9348], ["O", 0.818, 0.4666, 0.7312], ["Al", 0.2739, 0.8486, 0.715], ["O", 0.96, 0.8717, 0.8429], ["Ti", 0.8202, 0.0522, 0.9261], ["O", 0.0072, 0.1548, 0.9114], ["O", 0.8305, 0.151, 0.9613], ["O", 0.2607, 0.3734, 0.9103], ["O", 0.3369, 0.6647, 0.6815], ["O", 0.1451, 0.3239, 0.6788], ["Al", 0.1484, 0.6614, 0.7759], ["O", 0.1603, 0.0756, 0.803], ["Al", 0.7851, 0.713, 0.7741], ["O", 0.4904, 0.5114, 0.9619], ["Al", 0.87, 0.5261, 0.9362], ["O", 0.988, 0.9746, 0.6831], ["O", 0.6598, 0.3408, 0.96], ["Al", 0.1818, 0.205, 0.9343], ["O", 0.8428, 0.6095, 0.7923], ["Ti", 0.9379, 0.6315, 0.711], ["O", 0.5068, 0.8662, 0.8828], ["O", 0.7731, 0.9, 0.8933], ["Al", 0.8098, 0.3017, 0.8787], ["Al", 0.3098, 0.5183, 0.9372], ["O", 0.5047, 0.0359, 0.9605], ["O", 0.9211, 0.1637, 0.7861], ["Al", 0.2474, 1.0, 0.7772], ["Al", 0.8885, 0.8209, 0.9407], ["O", 0.7752, 0.4149, 0.9023], ["O", 0.4271, 0.5435, 0.8579], ["O", 0.973, 0.4966, 0.6817], ["O", 0.3016, 0.6527, 0.9625], ["Ti", 0.1244, 0.3127, 0.7199], ["O", 0.729, 0.2756, 0.7846], ["O", 0.759, 0.9729, 0.7281], ["O", 0.3188, 0.6857, 0.7796], ["O", 0.9664, 0.3324, 0.7335], ["Al", 0.1823, 0.9621, 0.8965], ["Al", 0.4758, 0.7976, 0.7605], ["O", 0.2538, 0.1447, 0.9031], ["O", 0.1851, 0.3402, 0.9627], ["O", 0.3076, 0.4571, 0.7308], ["O", 0.8102, 0.1647, 0.6807], ["Ti", 0.4506, 0.4828, 0.7633], ["Al", 0.1644, 0.0532, 0.7063], ["O", 0.2434, 0.9495, 0.857], ["O", 0.1635, 0.8189, 0.963], ["O", 0.9991, 0.8726, 0.9052]]}, "definitions": "The barrier for holes is the channel's valence edge less the insulator's, and that for electrons is the insulator's conduction edge less the channel's. By our own rule, the glass's valence edge passes over one filled level for every 20 anions, which in oxides usually puts it 0.2 to 0.7 eV under the highest, and with nitrogen can put it further. Its conduction edge passes over up to as many empty levels that are spread over fewer than ten atoms.", "run_times": ["r²SCAN and HSE06 on the channel's crystal (8 atoms): 8 s on 16 vCPUs (Intel Xeon).", "melt, quench and vibrations of the glass with PET-MAD, 6 runs (117 atoms): 1,139 to 1,204 s each on 4 vCPUs (Intel Xeon).", "r²SCAN relaxation of the glass in the DFT code, 6 runs (117 atoms): 172 to 680 s each on 16 vCPUs (AMD EPYC, Intel Xeon).", "levels of the glass in the DFT code, once with HSE06 and twice with dielectric-dependent PBE0, 6 runs (117 atoms): 210 to 465 s each on 16 vCPUs (AMD EPYC).", "melt and quench of the insulator on the channel with PET-MAD, 10 runs (284 atoms): 703 to 1,539 s each on 16 vCPUs (AMD EPYC, Intel Xeon).", "r²SCAN relaxation of the stack in the DFT code, 10 runs (380 atoms): 174 to 293 s each on 16 vCPUs (AMD EPYC, Intel Xeon)."]}